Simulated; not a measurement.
{"formula": "MgSiO3", "space_group": "R-3", "property": "relaxed structure and ground state", "method": {"name": "PBEsol", "program": "dft", "in_general": "The crystal is relaxed with density functional theory in a plane-wave PAW code, using PBEsol, a GGA functional, with spin. DFT starts from a learned potential's guess (PET-MAD or PET-OMat) where that lies near the starting structure, and from the starting structure too where the guess goes far. A few collinear magnetic orders are tried wherever a moment survives, and the relaxation keeps the starting symmetry unless such an order lowers it. All this is at 0 K, for perfectly ordered crystals, without zero-point energy, spin–orbit coupling, a Hubbard U or long-range dispersion forces."}, "structure": {"cell": {"a": 4.746, "c": 13.592}, "sites": [["Mg", "6c", 0, 0, 0.1398], ["Si", "6c", 0, 0, 0.342], ["O", "18f", 0.0116, 0.3814, 0.9262]], "relaxed_in": "PBEsol", "starting_structure": "a calculated one from the Materials Project", "before_relaxation": {"space_group": "R-3", "cell": {"a": 4.787, "c": 13.729}, "sites": [["Mg", "6c", 0, 0, 0.1396], ["Si", "6c", 0, 0, 0.3421], ["O", "18f", 0.0114, 0.3815, 0.9265]]}}, "values": {"volume_Å3_per_atom": 8.84, "density_g_per_cm3": 3.77, "formation_energy_eV_per_atom": -2.822, "band_gap_eV": 6.02, "least_direct_gap_eV": 6.14, "magnetic_order": "none"}, "notes_on_the_results": {"notes": ["Relaxed MgSiO₃: space group R-3, 10 atoms in the primitive cell, 8.84 Å³ per atom, 3.77 g/cm³", "Neighbours: Mg has 6 O (3 at 2.00 and 3 at 2.18 Å) [MgO₆ octahedron, angles 70 to 101°]. Si has 6 O (3 at 1.77 and 3 at 1.83 Å) [SiO₆ octahedron, angles 81 to 97°]. O has 2 Si at 1.77 and 1.83 Å and 2 Mg at 2.00 and 2.18 Å. The shortest Mg–Si distance is 2.75 Å, Si–Si 2.75 Å and Mg–Mg 2.84 Å.", "Formation energy: −2.822 eV per atom, from hcp Mg (space group P6_3/mmc), Si (space group Fd-3m) and O₂ molecules.", "Magnetism: no moments survive from a start with parallel spins.", "Band gap (PBEsol): 6.02 eV, indirect, from a point near k = (0.12, 0.15, 0.06) to Γ. The least direct gap is 6.14 eV, at Γ. Here k is in the reciprocal axes of the conventional cell."]}, "run_times": {"this_calculation": ["PBEsol single point, 2 runs (10 atoms): 5 s (100 k-points, spin-polarised) and 5 s (448 k-points) on 4 vCPUs (Intel Xeon).", "PBEsol relaxation (10 atoms, 100 k-points, 7 steps): 9 s on 4 vCPUs (Intel Xeon).", "PBEsol single point with band energies, 3 runs (10 atoms, 100 k-points): from 3 s (bands at 19 k-points) to 11 s (bands at 139 k-points) on 4 vCPUs, summing to 18 s.", "Together these used 2.5 vCPU-minutes."]}}